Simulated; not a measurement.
{"formula": "Li(O2)4", "space_group": "P2/m", "property": "shifts of the vibrations at Γ with pressure", "method": {"name": "harmonic modes at Γ, from force constants by displacements in r²SCAN+rVV10, in cells with 2% less and more volume, with the shape and atoms relaxed, in the same magnetic order", "program": "The DFT code, with our own scripts for the modes and their slopes", "known_error": "In our only test on a metal, Sb, the slope was nearly twice the measured one, while in 14 insulators without moments, half of 62 measured slopes, all under 10 cm⁻¹ per GPa, were met within 0.4."}, "notes": ["A Grüneisen parameter is −d ln ν/d ln V, and a slope is that times the frequency over the bulk modulus, both at zero pressure and 0 K.", "In our tests, two codes' Grüneisen parameters differed by up to 0.15 for lines above 170 cm⁻¹, and mostly by up to 0.4 for those from 90 to 150, and none under 90 was compared. For a line near 90 cm⁻¹ that pressure softens fast, they were −5.9 and −4.4.", "In our tests on 20 non-magnetic metals in r²SCAN, 1.5 times the k-points along each axis changed the highest line's Grüneisen parameter by 3% or less in 18, and by 10 and 14% in the other two.", "The magnetic order lowers the symmetry, and so splits some lines. Their means are given.", "The cell's angles change too, so the axes' changes needn't add up to the volume's.", "The k-points can move a metal's low modes far: in our tests a denser mesh raised one by half in one metal, and made a large imaginary one real in another.", "The remaining notes are on the crystal's structure and ground state.", "r²SCAN+rVV10 can give a metal moments that are too large, or that the real one lacks, and can choose the wrong order."], "caution": "Some of these results are doubtful; see the notes after them.", "values": {"highest_mode_slope_cm-1_per_GPa": -0.1, "highest_mode_gruneisen_parameter": 0.0, "least_gruneisen_parameter_of_modes_from_50_cm-1": -0.04, "modes": [{"frequency_cm-1": 87, "symmetry": "Au", "allowed_in": "infrared", "gruneisen_parameter": 2.6, "slope_cm-1_per_GPa": 11.7, "kinetic_energy_and_motion": "O 97%; shifts O₂ groups"}, {"frequency_cm-1": 94, "symmetry": "Bu", "allowed_in": "infrared", "gruneisen_parameter": 3.0, "slope_cm-1_per_GPa": 14.3, "kinetic_energy_and_motion": "O 92%; shifts O₂ groups"}, {"frequency_cm-1": 111, "symmetry": "Bu", "allowed_in": "infrared", "gruneisen_parameter": 2.2, "slope_cm-1_per_GPa": 12.3, "kinetic_energy_and_motion": "O 99%; shifts O₂ groups"}, {"frequency_cm-1": 119, "symmetry": "Bg", "allowed_in": "Raman", "gruneisen_parameter": 1.5, "slope_cm-1_per_GPa": 9.2, "kinetic_energy_and_motion": "O 100%; shifts O₂ groups"}, {"frequency_cm-1": 134, "symmetry": "Bu", "allowed_in": "infrared", "gruneisen_parameter": 2.5, "slope_cm-1_per_GPa": 17.4, "kinetic_energy_and_motion": "O 93%; shifts O₂ groups"}, {"frequency_cm-1": 135, "symmetry": "Au", "allowed_in": "infrared", "gruneisen_parameter": 1.8, "slope_cm-1_per_GPa": 12.2, "kinetic_energy_and_motion": "O 100%; shifts O₂ groups"}, {"frequency_cm-1": 149, "symmetry": "Bg", "allowed_in": "Raman", "gruneisen_parameter": 1.5, "slope_cm-1_per_GPa": 11.4, "kinetic_energy_and_motion": "O 100%; shifts O₂ groups"}, {"frequency_cm-1": 158, "symmetry": "Bu", "allowed_in": "infrared", "gruneisen_parameter": 1.8, "slope_cm-1_per_GPa": 14.5, "kinetic_energy_and_motion": "O 89%; shifts O₂ groups"}, {"frequency_cm-1": 192, "symmetry": "Ag", "allowed_in": "Raman", "gruneisen_parameter": 1.75, "slope_cm-1_per_GPa": 17.3, "kinetic_energy_and_motion": "O 100%"}, {"frequency_cm-1": 196, "symmetry": "Bg", "allowed_in": "Raman", "gruneisen_parameter": 1.23, "slope_cm-1_per_GPa": 12.3, "kinetic_energy_and_motion": "O 100%; turns O₂ groups"}, {"frequency_cm-1": 210, "symmetry": "Au", "allowed_in": "infrared", "gruneisen_parameter": 1.13, "slope_cm-1_per_GPa": 12.1, "kinetic_energy_and_motion": "O 90%; turns O₂ groups"}, {"frequency_cm-1": 216, "symmetry": "Ag", "allowed_in": "Raman", "gruneisen_parameter": 1.94, "slope_cm-1_per_GPa": 21.4, "kinetic_energy_and_motion": "O 100%; turns O₂ groups"}, {"frequency_cm-1": 230, "symmetry": "Ag", "allowed_in": "Raman", "gruneisen_parameter": 2.04, "slope_cm-1_per_GPa": 24.1, "kinetic_energy_and_motion": "O 100%; turns O₂ groups"}, {"frequency_cm-1": 232, "symmetry": "Bg", "allowed_in": "Raman", "gruneisen_parameter": 1.79, "slope_cm-1_per_GPa": 21.3, "kinetic_energy_and_motion": "O 100%; turns O₂ groups"}, {"frequency_cm-1": 248, "symmetry": "Bg", "allowed_in": "Raman", "gruneisen_parameter": 1.29, "slope_cm-1_per_GPa": 16.3, "kinetic_energy_and_motion": "O 100%; turns O₂ groups"}, {"frequency_cm-1": 262, "symmetry": "Bu", "allowed_in": "infrared", "gruneisen_parameter": 1.21, "slope_cm-1_per_GPa": 16.2, "kinetic_energy_and_motion": "O 88%; turns O₂ groups"}, {"frequency_cm-1": 301, "symmetry": "Au", "allowed_in": "infrared", "gruneisen_parameter": 1.97, "slope_cm-1_per_GPa": 30.4, "kinetic_energy_and_motion": "Li 82%, O 18%"}, {"frequency_cm-1": 313, "symmetry": "Ag", "allowed_in": "Raman", "gruneisen_parameter": 0.75, "slope_cm-1_per_GPa": 12.0, "kinetic_energy_and_motion": "O 100%; turns O₂ groups"}, {"frequency_cm-1": 326, "symmetry": "Bu", "allowed_in": "infrared", "gruneisen_parameter": 1.69, "slope_cm-1_per_GPa": 28.1, "kinetic_energy_and_motion": "Li 68%, O 32%"}, {"frequency_cm-1": 401, "symmetry": "Bu", "allowed_in": "infrared", "gruneisen_parameter": 1.27, "slope_cm-1_per_GPa": 26.0, "kinetic_energy_and_motion": "Li 83%, O 17%"}, {"frequency_cm-1": 1257, "symmetry": "Ag", "allowed_in": "Raman", "gruneisen_parameter": 0.18, "slope_cm-1_per_GPa": 11.4, "kinetic_energy_and_motion": "O 100%; stretches O–O"}, {"frequency_cm-1": 1351, "symmetry": "Au", "allowed_in": "infrared", "gruneisen_parameter": 0.02, "slope_cm-1_per_GPa": 1.6, "kinetic_energy_and_motion": "O 100%; stretches O–O"}, {"frequency_cm-1": 1474, "symmetry": "Ag", "allowed_in": "Raman", "gruneisen_parameter": -0.04, "slope_cm-1_per_GPa": -3.0, "kinetic_energy_and_motion": "O 100%; stretches O–O"}, {"frequency_cm-1": 1578, "symmetry": "Ag", "allowed_in": "Raman", "gruneisen_parameter": 0.0, "slope_cm-1_per_GPa": -0.1, "kinetic_energy_and_motion": "O 100%; stretches O–O"}], "bulk_modulus_GPa": 20, "percent_change_of_axes_for_1_percent_of_volume": {"a": 0.33, "b": 0.43, "c": 0.3}}, "structure": {"cell": {"a": 4.127, "b": 5.707, "c": 4.862, "beta": 113.87}, "sites": [["Li", "1a", 0, 0, 0], ["O", "2m", 0.3346, 0, 0.4492], ["O", "2n", 0.3407, 0.5, 0.4442], ["O", "4o", 0.3366, 0.2509, 0.9455]], "relaxed_in": "r²SCAN+rVV10", "starting_structure": "a calculated one from the Alexandria database"}, "ground_state": {"method": "r²SCAN+rVV10", "program": "dft", "energy_above_hull_meV_per_atom": 50, "magnetic_order": "antiferromagnetic", "kind_of_order_is_decided_in_this_method": false}, "notes_on_the_results": {"notes": ["If it's really a metal, free electrons largely hide the infrared lines.", "A separate calculation of its harmonic spectrum, by frozen waves, found no imaginary mode at its own wavevectors.", "The remaining notes are on the crystal's structure and ground state.", "The crystal's relaxation began in space group P1 with 9 atoms in the primitive cell, and ended within 0.03 Å of the higher symmetry of space group P2/m.", "Another structure of this formula, one from the Materials Project in space group R-3m, lies 7 meV per atom below the crystal.", "The magnetic order is undecided, since the lowest states are too close to rank with confidence.", "The crystal's O₂ or O₃ groups have unpaired electrons, which r²SCAN+rVV10 spreads into a band. The superoxides of K, Rb and Cs are really insulators (Kováčik et al., 2012, arXiv:1206.1423), and this crystal may well be one too."]}, "run_times": {"this_property": ["r²SCAN+rVV10 relaxation in a fixed cell, 11 runs (18 atoms, 420 k-points, spin-polarised): from 44 s (2 steps) to 1.7 min (5 steps) on 16 vCPUs (AMD EPYC), summing to 13 min.", "r²SCAN+rVV10 finite-difference Γ-point phonons with their ground state, 3 runs (18 atoms, 420 k-points, spin-polarised): 5.3 to 7.1 h each on 16 vCPUs (Intel Xeon), summing to 18 h.", "Together these used 290 vCPU-hours."]}}